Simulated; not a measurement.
{"formula": "Sr2MnPt7P3", "space_group": "I-4m2", "property": "relaxed structure and formation energy", "method": {"name": "r²SCAN", "program": "our DFT code", "known_error": "On magnetic metals in our tests, it missed measured formation enthalpies by 0.08 eV per atom and volumes by 2% on average. Its competing phases and elements may have used any of our builds. Put on one zero, their energies agreed within 0.13 meV per atom in nine of ten, but about one magnetic run in fifty ended in another state."}, "notes": ["A learned potential took the relaxation's first steps, and DFT finished it. No distortion of lower symmetry was looked for, except any that an order of spins or orbitals brings, so the crystal may be unstable against one.", "The values with spin–orbit coupling rest on a further run, with no atom moved and the spins started along c. All the others leave it out. In our tests on six compounds, our DFT code and VASP differed by 0.01 eV per atom on average in the coupling's effect on the formation energy.", "The hull is built from a list of measured and predicted phases of these elements, in the same method. Most of those were relaxed by a learned potential and then loosely by DFT, which in a few left the potential's cell as it was.", "In our tests the cohesive energies of 22 transition metals missed by 0.4 eV per atom on average, and a compound carries its elements' errors in proportion.", "The states at the Fermi level are averaged over about 0.1 eV.", "A label such as Pt1 counts that element's sites, in the structure's order.", "Our list of phases has no other structure of this formula, so none was compared.", "r²SCAN can give a metal moments that are too large, or that the real one lacks, and can choose the wrong order."], "caution": "Some of these results are doubtful; see the notes after them.", "structure": {"cell": {"a": 4.1, "c": 26.996}, "sites": [["Sr", "4e", 0, 0, 0.1648], ["Mn", "2a", 0, 0, 0], ["Pt", "2b", 0, 0, 0.5], ["Pt", "4e", 0, 0, 0.2934], ["Pt", "4f", 0, 0.5, 0.0707], ["Pt", "4f", 0, 0.5, 0.5718], ["P", "2c", 0, 0.5, 0.25], ["P", "4e", 0, 0, 0.3804]], "relaxed_in": "r²SCAN", "before_relaxation": {"source": "a guess, made by putting other elements into another crystal's structure, and relaxing or resizing it with learned potentials", "space_group": "I-4m2", "cell": {"a": 4.107, "c": 26.974}, "sites": [["Sr", "4e", 0, 0, 0.1645], ["Mn", "2a", 0, 0, 0], ["Pt", "2b", 0, 0, 0.5], ["Pt", "4e", 0, 0, 0.2929], ["Pt", "4f", 0, 0.5, 0.0707], ["Pt", "4f", 0, 0.5, 0.5716], ["P", "2c", 0, 0.5, 0.25], ["P", "4e", 0, 0, 0.381]]}}, "values": {"formation_energy_eV_per_atom": -0.925, "energy_above_hull_meV_per_atom": 0, "cohesive_energy_eV_per_atom": 5.29, "band_gap_eV": 0.0, "states_at_fermi_level_per_eV_per_atom": 0.34, "unenhanced_sommerfeld_coefficient_mJ_per_K2_per_mol_of_atoms": 0.81, "density_g_per_cm3": 12.36, "volume_Å3_per_atom": 17.45, "magnetic_order": "ferromagnetic", "kind_of_order_is_decided_in_this_method": false, "net_moment_μB_per_formula_unit": 4.81, "formation_energy_with_spin_orbit_eV_per_atom": -0.895, "band_gap_with_spin_orbit_eV": 0.0, "states_at_fermi_level_with_spin_orbit_per_eV_per_atom": 0.35, "dimensions_of_bonding": 3, "is_polar": false, "nearest_neighbours_Å": {"Pt–P": 2.35, "Mn–Pt": 2.8, "Pt–Pt": 2.8, "Sr–P": 3.08}, "neighbours": {"Sr": "6 P (2 at 3.08 and 4 at 3.14 Å) and 4 Pt at 3.11 Å [SrP₆ trigonal prism]", "Mn": "12 Pt (4 at 2.80, 4 at 2.82 and 4 at 2.90 Å) [cuboctahedron]", "Pt1": "8 Pt (4 at 2.80 and 4 at 2.82 Å) and 4 Mn at 2.90 Å", "Pt2": "3 P (1 at 2.35 and 2 at 2.36 Å) [PtP₃ trigonal plane]", "Pt3 and Pt4": "2 P at 2.42 to 2.44 Å (114 to 116° apart), 2 Mn at 2.80 to 2.82 Å and 6 Pt at 2.80 to 2.90 Å", "P1": "4 Pt at 2.36 Å and 4 Sr at 3.08 Å", "P2": "5 Pt (1 at 2.35, 2 at 2.42 and 2 at 2.44 Å) and 4 Sr at 3.14 Å"}, "lowest_mixture_of_other_formulas": [{"formula": "SrPt3P", "space_group": "P4/nmm", "share_of_atoms": 0.654, "formation_energy_eV_per_atom": -0.937, "structure_is_from": "our own calculations"}, {"formula": "SrPt4P6", "space_group": "C2/c", "share_of_atoms": 0.169, "formation_energy_eV_per_atom": -0.93, "structure_is_from": "the Materials Project"}, {"formula": "MnPt", "space_group": "P4/mmm", "share_of_atoms": 0.154, "formation_energy_eV_per_atom": -0.76, "structure_is_from": "the Materials Project"}, {"formula": "SrPtP", "space_group": "P2_13", "share_of_atoms": 0.023, "formation_energy_eV_per_atom": -1.261, "structure_is_by_analogy": true}], "energy_above_that_mixture_meV_per_atom": -9}, "notes_on_the_results": {"notes": ["Through its 6 P, Sr shares faces with 2 Sr, edges with 2 Sr and 9 Pt, and corners with 8 Sr (Sr–P–Sr 124 to 134°) and 10 Pt. Through its 3 P, Pt2 shares edges with 5 Sr, and corners with 2 Sr and 10 Pt (Pt–P–Pt 104 to 123°). Through their 2 P, Pt3 and Pt4 each share edges with 2 Sr, and corners with 4 Sr and 8 Pt (Pt–P–Pt 73 to 123°). That count leaves out Mn.", "The formation energy is relative to fcc Sr (ferromagnetic in r²SCAN, unlike the real metal; the moments lower that metal by about 8 meV per Sr atom), antiferromagnetic δ-Mn (lower in r²SCAN than its usual form), fcc Pt and black P (measured enthalpies usually start from red P or else from white P, which lies higher).", "The relaxed crystal is itself among the listed phases, one built by analogy with a form of Eu₂MnPt₇P₃.", "The magnetic order is undecided, since the lowest states are too close to rank with confidence."]}, "run_times": {"relaxation_and_ground_state": ["The learned potential PET-OMat, first guess at the structure, which DFT may not use (13 atoms): 10 s on 4 vCPUs (AMD EPYC).", "Our DFT code, r²SCAN single point, 2 runs (13 atoms, spin-polarised): 20 s (49 k-points) and 32 s (200 k-points, light settings) on 4 vCPUs (AMD EPYC).", "Our DFT code, r²SCAN single point, 7 runs (spin-polarised): from 19 s (13 atoms, 400 k-points) to 3.1 min (52 atoms, 144 k-points, light settings) on 16 vCPUs (AMD EPYC), summing to 5.9 min.", "Our DFT code, r²SCAN relaxation (13 atoms, 243 k-points, spin-polarised, 5 steps): 19 s on 16 vCPUs (AMD EPYC).", "Our DFT code, r²SCAN single point with band energies (13 atoms, 400 k-points, bands at 106 k-points, spin-polarised): 43 s on 16 vCPUs (AMD EPYC).", "Our DFT code, r²SCAN single point with density of states (13 atoms, 147 k-points, 1,176-point k-mesh for the density of states, spin-polarised): 32 s on 16 vCPUs (AMD EPYC).", "Our DFT code, r²SCAN+SOC single point with density of states (13 atoms, 147 k-points, 1,176-point k-mesh for the density of states): 88 s on 16 vCPUs (AMD EPYC).", "Together these used 2.5 vCPU-hours."]}}